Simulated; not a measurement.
{"formula": "CN", "space_group": "Pnnm", "property": "electric field gradients and quadrupole couplings", "method": {"name": "r²SCAN", "program": "dft", "known_error": "In our tests on 74 crystals, 83 quadrupole couplings of various elements lay typically 10% from the measured ones, and within 25% four times in five, though small ones can be far off."}, "notes": ["The gradients are for atoms at rest. Vzz is the tensor's principal value of largest size. A coupling is the size of eQVzz/h, for the isotope's tabulated quadrupole moment Q (Stone, IAEA, INDC(NDS)-0833, 2021).", "The remaining notes are on the crystal's structure and ground state.", "The gap in r²SCAN is typically 20 to 30% too narrow, by our tests."], "values": {"sites": {"C": {"Vzz_1e21_V_per_m2": -2.09, "asymmetry": 0.53}, "N": {"Vzz_1e21_V_per_m2": -14.2, "asymmetry": 0.02, "Vzz_axis": "at 83° to its shortest bond (to C)", "isotope": "14N", "quadrupole_coupling_size_MHz": 7.0, "highest_NQR_line_MHz": 5.28}}}, "structure": {"cell": {"a": 3.933, "b": 5.293, "c": 2.363}, "sites": [["C", "4g", 0.0493, 0.1458, 0], ["N", "4g", 0.2572, 0.6917, 0]], "relaxed_in": "r²SCAN", "starting_structure": "a calculated one from the Materials Cloud three-dimensional crystals database, as copied in the data set Massive Atomic Diversity"}, "ground_state": {"method": "r²SCAN", "program": "dft", "energy_above_hull_meV_per_atom": 404, "magnetic_order": "none"}, "notes_on_the_results": {"notes": ["By Löwdin's projections, N's p orbital along the axis of Vzz holds 1.75 electrons, and the two across it 1.14 each on average. These counts move charge from anions to cations, so they compare only between sites with like neighbours, and to about 0.03 electron. They can explain a change of tens of percent in a gradient, but no smaller one."]}, "run_times": {"this_property": ["r²SCAN single point with electric field gradients (8 atoms, 770 k-points): 4 s on 4 vCPUs (Intel Xeon).", "r²SCAN single point (8 atoms, 770 k-points): 5 s on 4 vCPUs (Intel Xeon).", "Together these used 36 vCPU-seconds."]}}